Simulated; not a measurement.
{"formula": "Hg2BeTe3", "space_group": "Cmc2_1", "property": "point defect", "of": {"defect": "Be vacancy"}, "method": {"name": "HSE06 supercell at one k-point, with the atoms held where r²SCAN+rVV10 left them after a search in PBEsol, and corrected for its size", "program": "VASP 6.6.1, with our DFT code for the band gap and the permittivities, and pydefect 0.10.1 for the correction", "known_error": "This sort of defect wasn't checked systematically, but donors' levels deeper than 0.1 eV were 0.3 eV from measured ones on average, and anion vacancies' 0.5 eV."}, "notes": ["Charges from +2 to −2 were calculated, in a supercell of 48 atoms whose images lie 10.5 Å apart. There, at one mean-value k-point, away from Γ, VASP relaxed 27 defect structures with PBEsol, and then, with r²SCAN+rVV10, the best at each charge that the defect held. A relaxation stops, often at its first step in the second functional, once it is predicted to gain under 4 meV more in the first or 8 meV in the second, and that gain is counted. One that runs out of steps may have up to 50 meV left. The size correction (after Kumagai and Oba) uses a static permittivity of 15.8 to 15.9 by axis.", "At a charge of 0 or above, the vacancy's holes can bond the anions around it in many ways. So further starting structures brought those anions together, or moved one towards the empty site. The most promising new structures, if any, were also relaxed in r²SCAN+rVV10, and count where it finds them clearly lower. A still lower one isn't ruled out.", "The remaining notes are on the crystal's structure and ground state.", "Without spin–orbit coupling, a narrow gap in r²SCAN+rVV10 of a compound of Sb, Te, Hg or Tl can be too wide as well as too narrow.", "With spin–orbit coupling a gap in r²SCAN+rVV10 is usually too narrow, so it needn't be nearer the real one than the gap without."], "caution": "Some of these results are doubtful; see the notes after them.", "structure": {"cell": {"a": 13.102, "b": 7.596, "c": 7.195}, "sites": [["Hg", "8b", 0.1584, 0.1696, 0], ["Be", "4a", 0, 0.3459, 0.494], ["Te", "4a", 0, 0.3686, 0.8377], ["Te", "8b", 0.1506, 0.1866, 0.391]], "relaxed_in": "r²SCAN+rVV10", "starting_structure": "a calculated one from the Open Quantum Materials Database"}, "values": {"host_band_gap_eV": 1.22, "stable_charges": [0, -1, -2], "transition_levels": [{"charges": "0/-1", "above_valence_band_eV": null, "below_conduction_band_eV": null}, {"charges": "-1/-2", "above_valence_band_eV": null, "below_conduction_band_eV": null}]}, "ground_state": {"method": "r²SCAN+rVV10", "program": "our DFT code", "energy_above_hull_meV_per_atom": 13, "magnetic_order": "none"}, "notes_on_the_results": {"notes": ["VASP then ran HSE06 on four of the defect's structures and on the perfect cell, with the atoms held. Those are the states that were stable in r²SCAN or might become so, and the hybrid hasn't tested any other charge. The valence-band top is the perfect cell's highest level, moved by r²SCAN's step from its k-point to the true top, and the gap of 1.2 eV is HSE06's by our DFT code. These values leave out spin–orbit coupling, which narrows the ground state's gap by 0.25 eV.", "A carrier is widely spread in the hybrid. In so small a cell its exchange with itself and the size correction then make its level too deep, so that isn't settled. In our tests such acceptors came out 0.15 to 0.35 eV deeper than measured.", "As the Fermi level rises through the gap, the defect's charge goes from 0 to −1, then −2. (0/−1) isn't settled, and came out 0.29 eV above the valence-band top and 0.93 eV below the conduction-band bottom. (−1/−2) isn't settled, and came out 0.30 eV above the valence-band top and 0.92 eV below the conduction-band bottom. No positive state was found to be stable in the gap (though the crossing (+2/0) lies only 0.02 eV inside the valence band).", "Counting from the valence-band top, the study from r²SCAN+rVV10's energies, in the same gap, has (0/−2) at 0.24 eV.", "At a charge of −2, its 4 nearest Te (at first 2.43 to 2.48 Å away) move about 0.1 Å inwards. At a charge of −1, with one unpaired electron and 34% of the atoms' spin on two Te, its 4 nearest Te (at first 2.43 to 2.48 Å away) move about 0.15 Å inwards. At a charge of 0, its 4 nearest Te (at first 2.43 to 2.48 Å away) move by up to 0.6 Å inwards, and two Te have formed a bond of 2.91 Å.", "At a charge of −1 a carrier has a wide orbital, which in so small a cell gains up to 0.09 eV too much by exchange with itself, so it may be bound that much less."]}, "run_times": {"this_property": ["Our DFT code, r²SCAN single point, 2 runs (12 atoms): 13 s (36 k-points) and 36 s (120 k-points) on 4 vCPUs (AMD EPYC).", "Our DFT code, r²SCAN single point with band energies (12 atoms, 72 k-points, bands at 76 k-points): 22 s on 16 vCPUs (Intel Xeon).", "Our DFT code, r²SCAN single point with band energies, 2 runs (12 atoms, bands at 4 k-points): 16 s (64 k-points) and 22 s (72 k-points) on 4 vCPUs.", "Our DFT code, HSE06 single point with band energies (12 atoms, 48 k-points, bands at 1 k-point): 4.3 min on 16 vCPUs (AMD EPYC).", "Our DFT code, r²SCAN DFPT Γ-point phonons, permittivity and Born charges with their ground state (12 atoms, 72 k-points, further k-points of its own for the field's response): 1.9 min on 16 vCPUs (AMD EPYC).", "pydefect, finite-size charge corrections, 24 runs: 2 to 4 s each on 4 vCPUs (AMD EPYC), summing to 60 s.", "Its runs, timed or not, include those on the perfect crystal, and the semilocal search for the defect's structures."]}}